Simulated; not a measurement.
{"property": "migration barrier of a dopant or an impurity", "host": "CaF2", "host_structure": "fluorite-type", "guest": "Al", "defect": "interstitial Al", "charge": 1, "unpaired_electrons": 0, "choice_of_charge": "A rough first look in r²SCAN tried the charges +3 and +1. This one was taken as the lowest of those over part of the gap. It needn't be the stable one at a given Fermi level.", "definition": "The highest point of the lowest path that was found on which the guest can travel without end in at least one direction, counted from the defect's lowest form (a form is a relaxed local minimum), at a fixed charge and spin. As for diffusion in equilibrium, the path needn't pass through that form, though a guest that starts there has to get out of it first. The guest may take a host atom's site while that atom stays beside it (within 3.3 Å for the lowest form, unless the path has a lower one, and about 4.7 Å on the way, or 0.3 Å more in the larger cell). It leaves out the energy to form the defect, and any trapping at others.", "method": "Plane-wave PAW DFT in our DFT code, on the host's r²SCAN lattice, with the supercell fixed and all atoms free. Forms were relaxed from many starts and joined by climbing-image elastic bands, in r²SCAN at 420 eV, in 81 sites with one mean-value k-point. The search then went on from its low forms and hops in 324 sites with the Γ point. In all it took 109 relaxations and 87 bands in r²SCAN. r²SCAN's barrier is from single points on the deciding structures, at 520 eV with one mean-value k-point. HSE06's adds to each of those the change from r²SCAN to HSE06 in the 81-site cell, where both relaxed the forms and the bands. HSE06 had no search of its own. The barrier has no spin polarisation. Single points at 420 eV, with the searches' k-points, then tested the lowest form and the highest saddle against r²SCAN's triplet and, if that lay under 2.5 eV above, against a start with opposite spins. Warnings about magnetism can come from those. A charged cell has a uniform background, and no correction, which would nearly cancel in a barrier. There is no zero-point, thermal, spin–orbit or added dispersion term.", "known_errors": "Against measured barriers of interstitials, r²SCAN missed 13 in covalent semiconductors, mostly silicon, by 0.11 eV on average (at worst 0.75 too low); 5 of H, Li and He in TiO₂, SnO₂ and In₂O₃ by 0.42 eV on average (at worst 1.15 too low); and 10 loosely measured ones, most in nitrides, by 0.43 eV on average (at worst 1.15 too low). HSE06 did about as well. None was of a halogen or in HfO₂, ZrO₂ or Al₂O₃, and a measured barrier can include trapping or be along a harder direction. The search can miss a lower form or path. A second one, with other random starts and twice the effort, moved 3 of 97 barriers by over 0.1 eV. VASP, on the same structures, came within 0.02 eV of 18 r²SCAN barriers of closed-shell defects in hosts with a gap, on average, and 0.11 at worst.", "migration_barrier_eV": {"r2SCAN": 1.12, "HSE06": 1.04}, "r2SCAN_barrier_is_for_travel": "in all three dimensions", "directions": {"about": "These are r²SCAN's as relaxed, and those by extent count from form A. Directions and planes are in the conventional cell, and stand for their equivalents, which together may span more dimensions than one path does. All but the lowest had a lighter search, and so are upper bounds.", "r2SCAN_barriers_by_extent_of_travel_eV": {"in all three dimensions": 1.12}}, "path": {"about": "Structures and energies here are r²SCAN's as relaxed, before the final single points, and energies count from form A. A letter stands for all of a form's copies by symmetry, and a hop may be taken either way. Up to five of the lowest forms are listed, with those on the path. Other atoms than those named may lie well off their sites.", "forms": {"A": {"r2SCAN_energy_eV": 0.0, "is": "Al 0.7 Å from a site of Ca, with a displaced Ca atom 2.9 Å from it. Nearest to the guest are 4 F at 1.94 Å."}, "B": {"r2SCAN_energy_eV": 0.15, "is": "Al between the sites. Nearest to the guest are 4 F at 1.95 Å."}, "C": {"r2SCAN_energy_eV": 0.59, "is": "Al between the sites, with a displaced F atom 1.7 Å from it. Nearest to the guest are 4 F at 1.69 to 1.98 Å."}, "D": {"r2SCAN_energy_eV": 0.64, "is": "Al 0.9 Å from a site of F, with a displaced F atom 1.7 Å from it. Nearest to the guest are 3 F at 1.73 to 1.83 Å."}, "E": {"r2SCAN_energy_eV": 0.79, "is": "Al 0.8 Å from a site of Ca, with a displaced Ca atom 2.9 Å from it. Nearest to the guest are 3 F at 1.82 to 1.84 Å."}}, "hops": [{"hop": 1, "between": ["A", "C"], "largest_moves": "F by 2.5 Å and Al by 0.8 Å", "r2SCAN_energies_along_it_eV": [0.0, 0.11, 0.24, 0.31, 0.45, 0.61, 0.59]}, {"hop": 2, "between": ["C", "D"], "largest_moves": "Al by 0.8 Å, F by 0.7 Å, F by 0.7 Å, F by 0.7 Å and Ca by 0.7 Å", "r2SCAN_energies_along_it_eV": [0.59, 0.71, 0.87, 0.72, 0.64]}, {"hop": 3, "between": ["D", "D"], "largest_moves": "F by 2.1 Å, F by 2.1 Å and Al by 1.2 Å", "r2SCAN_energies_along_it_eV": [0.64, 0.75, 1.01, 1.12, 1.08, 0.89, 0.71, 0.64], "is_the_highest": true}, {"hop": 4, "between": ["D", "D"], "largest_moves": "F by 0.8 Å, F by 0.7 Å, F by 0.7 Å and Al by 0.5 Å", "r2SCAN_energies_along_it_eV": [0.64, 0.7, 0.83, 0.7, 0.64]}], "a_sequence_of_hops_that_repeats": [1, 2, 3, 4, 2, 1], "at_the_highest_saddle": "Nearest to the guest are 4 F at 1.84 to 1.96 Å."}, "r2SCAN_as_relaxed_by_sites_in_the_supercell_eV": {"81": 1.34, "324": 1.12, "81, for the larger cell's form and saddle": 1.34}, "structures": {"about": "The cells are the host's r²SCAN ones. The atoms are those within 4.5 Å of the guest, in Å from it, as r²SCAN relaxed them. The saddle needn't lie beside the lowest form.", "space_group": "Fm-3m (225)", "conventional_cell_ang": [[5.439, 0.0, 0.0], [0.0, 5.439, 0.0], [0.0, 0.0, 5.439]], "supercell_ang": [[0.0, 0.0, 16.316], [16.316, 0.0, 0.0], [0.0, 16.316, 0.0]], "lowest_form": ["Al 0.00 0.00 0.00", "F 1.26 -0.78 1.26", "F -1.26 -0.78 -1.26", "F -1.26 -0.78 1.26", "F 1.26 -0.78 -1.26", "Ca 0.00 2.85 0.00", "F -1.54 2.35 -1.54", "F 1.54 2.35 1.54", "F 1.54 2.35 -1.54", "F -1.54 2.35 1.54", "Ca 0.00 -2.11 2.77", "Ca 2.78 -2.11 0.00", "Ca -2.78 -2.11 0.00", "Ca 0.00 -2.11 -2.78", "Ca 2.72 0.73 2.72", "Ca -2.72 0.73 2.72", "Ca 2.72 0.73 -2.72", "Ca -2.72 0.73 -2.72", "F 1.37 -3.42 1.37", "F -1.37 -3.42 1.37", "F -1.37 -3.41 -1.37", "F 1.37 -3.41 -1.37", "F 1.36 -0.67 4.03", "F -1.36 -0.67 4.03", "F 4.03 -0.67 1.36", "F -4.03 -0.67 1.36", "F 4.03 -0.67 -1.36", "F -4.03 -0.67 -1.36", "F -1.36 -0.67 -4.03", "F 1.36 -0.67 -4.03"], "highest_saddle": ["Al 0.00 0.00 0.00", "F -1.01 -0.62 -1.41", "F 0.62 1.00 -1.41", "F 0.08 -1.93 0.30", "F 1.93 -0.08 0.30", "Ca 1.53 -1.53 -1.50", "Ca -1.85 1.85 -1.03", "Ca -1.85 -0.98 1.93", "Ca 0.98 1.85 1.93", "F -0.36 3.15 0.38", "F -3.15 0.36 0.38", "F -0.37 0.37 3.25", "F 2.63 0.10 -2.53", "F -0.10 -2.63 -2.53", "F 2.60 -2.60 0.15", "F 2.40 2.87 0.39", "F -2.87 -2.40 0.39", "F 2.40 0.35 2.99", "F -0.35 -2.40 2.99", "F -0.41 3.05 -2.44", "F -3.05 0.41 -2.44", "Ca -1.72 -1.13 -3.71", "Ca 1.13 1.72 -3.71", "Ca 3.77 1.66 -1.10", "Ca -1.66 -3.77 -1.10", "Ca 1.11 -3.76 1.67", "Ca 3.76 -1.11 1.67", "F -3.11 3.11 0.35", "F -3.13 0.38 3.15", "F -0.38 3.13 3.15"]}, "warnings_in_any_run_including_those_set_aside": {"cutoff_below_recommended": "The cutoff of 420 eV is below the recommended 500 eV.", "neb_end_point": "The last end point is at least 0.130 eV higher than another geometry on the same side of the energy maximum, so the barrier from this end point is underestimated."}, "run_times": ["a first look at one charge, with several r²SCAN relaxations side by side, in our DFT code (82 atoms): 98 s on 16 vCPUs (AMD EPYC).", "a stretch of the search, which is many r²SCAN relaxations and elastic bands, in our DFT code, 3 runs (82 to 325 atoms): 3,813 to 6,106 s each on 16 vCPUs (AMD EPYC).", "r²SCAN single point, in our DFT code, 2 runs (82 atoms): 17 to 20 s each on 16 vCPUs (AMD EPYC).", "r²SCAN single point, at the higher cutoff and on the finer mesh, in our DFT code, 5 runs (325 atoms): 154 to 214 s each on 16 vCPUs (AMD EPYC).", "relaxations in r²SCAN and then in HSE06, in our DFT code, 2 runs (82 atoms): 81 to 86 s each on 16 vCPUs (AMD EPYC).", "elastic bands in r²SCAN and then in HSE06, with their ends' relaxations, in our DFT code, 3 runs (82 atoms): 391 to 509 s each on 16 vCPUs (AMD EPYC).", "HSE06 single point, in our DFT code (82 atoms): 47 s on 16 vCPUs (AMD EPYC).", "r²SCAN single points that test a closed shell against spin-polarised states, in our DFT code, 3 runs (82 to 325 atoms): 46 to 446 s each on 16 vCPUs (AMD EPYC)."]}